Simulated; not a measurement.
{"formula": "NbRhSb", "space_group": "F-43m", "property": "surface energy and work function", "of": {"face": "(1 1 1)", "terminations": ["Sb, with Rh at 0.89 Å beneath it as cut", "Nb, with Rh at 0.89 Å beneath it as cut"]}, "method": {"name": "r²SCAN on a slab", "program": "dft", "known_error": "In our r²SCAN tests on four faces of Fe and Ni, work functions were 0.25 to 1.0 eV too low, and Fe's mean surface energy matched measurement; other magnets' are untested."}, "notes": ["The slab was started in the crystal's magnetic order, and no other was tried at the face.", "The surface stress is rough: in our test on one face of a metal, it went from 0.8 to 1.9 N/m with the mesh and the thickness.", "The moments are sizes, for each element's outermost atoms, however deep those lie. Each is within a sphere whose radius is about 0.4 of its atom's shortest bond, so a change in that bond at the face changes the value by that alone.", "The cut breaks 18.1 Nb–Sb (3.10 Å), 6.0 Nb–Rh (2.68 Å) and 6.0 Rh–Sb (2.68 Å) bonds per nm², for the two new faces together.", "The slab's two sides differ, so its energy and stress are their means, and any pair of numbers is in the order of the terminations.", "The slab is bare and stoichiometric. A learned potential (PET-OMat) chose its cut and starting positions, from which r²SCAN relaxed it, with its middle held. A reconstruction may have been missed, and no other thickness was tried.", "The values leave out spin–orbit coupling.", "The remaining notes are on the crystal's structure and ground state.", "r²SCAN can give a metal moments that are too large, or that the real one lacks, and can choose the wrong order."], "caution": "The crystal's structure or ground state is in some doubt; see the notes after the results.", "values": {"mean_surface_energy_J_per_m2": 1.1, "work_function_eV": [4.91, 4.21], "mean_tensile_surface_stress_averaged_over_directions_N_per_m": 2.1, "outer_atoms_move_out_from_slab_middle_A": [{"Sb": 0.06}, {"Nb": -0.16}], "moment_within_spheres_of_topmost_atoms_μB": [{"Nb": 0.0}, {"Nb": 0.71}], "their_moment_within_spheres_in_the_crystal_μB": [{"Nb": 0.69}, {"Nb": 0.69}]}, "structure": {"cell": {"a": 6.191}, "sites": [["Nb", "4a", 0, 0, 0], ["Rh", "4c", 0.25, 0.25, 0.25], ["Sb", "4b", 0.5, 0.5, 0.5]], "relaxed_in": "r²SCAN", "starting_structure": "a calculated one from the Materials Project", "slab": {"atoms": 12, "thickness_A": 14.3, "surface_cell": {"a": 4.38, "b": 4.38, "gamma": 120.0}}}, "ground_state": {"method": "r²SCAN", "program": "dft", "energy_above_hull_meV_per_atom": 160, "magnetic_order": "ferromagnetic"}, "notes_on_the_results": {"notes": ["The remaining notes are on the crystal's structure and ground state.", "Learned potentials relaxed some other structures of this formula and put them higher, and DFT didn't calculate them, so one may still be lower."]}, "run_times": {"this_property": ["The learned potential PET-OMat, first guess at the structure, which DFT may not use (3 atoms): 12 s on 4 vCPUs (AMD EPYC).", "The learned potential PET-OMat, screening and relaxations of candidate slabs, 3 runs (at most 96 atoms): from 16 s (1 face) to 72 s (7 faces) on 16 vCPUs, summing to 1.9 min.", "r²SCAN relaxation in a fixed cell, 5 runs (spin-polarised, cell with vacuum): from 19 s (12 atoms, 81 k-points, 5 steps) to 83 s (15 atoms, 54 k-points, 7 steps) on 16 vCPUs (AMD EPYC), summing to 5.2 min.", "r²SCAN single point, 5 runs (spin-polarised): from 27 s (12 atoms, 169 k-points, cell with vacuum) to 65 s (24 atoms, 81 k-points, cell with vacuum) on 16 vCPUs (AMD EPYC), summing to 3.8 min.", "r²SCAN single point, 2 runs (3 atoms, spin-polarised): 78 s (3,211 k-points) and 2.6 min (3,510 k-points) on 4 vCPUs (AMD EPYC).", "Together these used 3.2 vCPU-hours.", "These runs were for 4 cuts of its faces together."]}}